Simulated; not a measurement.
{"formula": "Al5C3N", "space_group": "P6_3mc", "property": "point defect", "of": {"defect": "interstitial H"}, "method": {"name": "r²SCAN supercell at one k-point, searched from several starting structures in PBEsol, corrected for its size, and set against HSE06's band edges", "program": "VASP 6.6.1, with our DFT code for the band edges and the permittivity, and pydefect 0.10.1 for the correction", "known_error": "Hydrogen's levels were 0.07 eV from measured ones on average in eight semiconductors; formation energies were 0.5 eV off for Schottky and Frenkel pairs, nearly all in halides, and a like calculation of neutral oxygen vacancies was 0.8 eV off."}, "notes": ["Charges from +1 to −1 were calculated, in a supercell of 126 atoms whose images lie 8.7 Å apart. There, at one mean-value k-point, away from Γ, VASP relaxed eleven defect structures with PBEsol, and then, with r²SCAN, the best at each charge that the defect held. A relaxation stops, often at its first step in the second functional, once it is predicted to gain under 4 meV more in the first or 8 meV in the second, and that gain is counted. One that runs out of steps may have up to 50 meV left. The size correction (after Kumagai and Oba) uses a static permittivity of 13.8 to 14.4 by axis.", "Aligned by the mean electrostatic potential, HSE06's valence-band top lies 0.52 eV below r²SCAN's, and its conduction-band bottom 0.04 eV below r²SCAN's, whose gap is 1.14 eV with the supercell's settings. Unless it is said below, a deep level stays put while those edges move, so its depth changes by that edge's shift.", "H₂ is taken as no richer than at 1000 K and 1 bar, and all else is at 0 K.", "Only its likeliest places were calculated, so a lower one may have been missed. Only the nearest neighbours are listed, so longer bonds may be left out.", "The remaining notes are on the crystal's structure and ground state.", "A real form can lie above another if it is made at high pressure or temperature. DFT can also misrank two forms, as r²SCAN puts rutile above anatase, and hcp Co above bcc.", "The gap in r²SCAN is typically 20 to 30% too narrow, by our tests."], "caution": "Some of these results are doubtful; see the notes after them.", "values": {"host_band_gap_eV": 1.63, "stable_charges": [1, -1], "further_charges_may_be_stable": true, "transition_levels": [{"charges": "+1/-1", "above_valence_band_eV": 1.09, "below_conduction_band_eV": 0.54}], "formation_energy_with_fermi_level_at_valence_band_top_eV": {"+1": 0.29, "-1": 2.48}, "formation_energy_with_fermi_level_in_mid_gap_eV": 1.11, "growth_for_these_energies": {"favours_the_defect": "most", "chemical_potentials_from_elements_at_0_K_eV": {"H": -0.71}, "in_equilibrium_with": ["H₂ gas at 1000 K and 1 bar"]}}, "structure": {"cell": {"a": 3.289, "c": 21.682}, "sites": [["Al", "2a", 0, 0, 0], ["Al", "2a", 0, 0, 0.1883], ["Al", "2b", "1/3", "2/3", 0.0846], ["Al", "2b", "1/3", "2/3", 0.3028], ["Al", "2b", "1/3", "2/3", 0.8946], ["C", "2a", 0, 0, 0.0985], ["C", "2a", 0, 0, 0.3455], ["C", "2b", "1/3", "2/3", 0.9817], ["N", "2b", "1/3", "2/3", 0.218]], "relaxed_in": "r²SCAN", "starting_structure": "a measured one from the Crystallography Open Database"}, "ground_state": {"method": "r²SCAN", "program": "our DFT code", "energy_above_hull_meV_per_atom": 55, "magnetic_order": "none"}, "notes_on_the_results": {"notes": ["The level (+1/−1) is where those two charges cross, but the charge 0 may be stable between them, since not every starting structure settled in the search for a distortion that traps its electron. The charge of −1 may not be stable at all, since the state at a charge of 0 may lie lower.", "At a charge of +1, it has 1 C at 1.12 Å. At a charge of −1, it has 3 Al at 1.79 Å.", "Not every starting structure settled in the search for a distortion that traps an electron at a charge of +1, so a lower state at a charge of 0 may have been missed.", "These further numbers aren't settled. With a calculated band mass of 0.36 free-electron masses, a hydrogen-like model would bind the electron at a charge of 0 by roughly 0.025 eV.", "The remaining notes are on the crystal's structure and ground state.", "Another structure of this formula, one from the Materials Project in space group P6_3/mmc, lies 9 meV per atom below the crystal."]}, "run_times": {"this_property": ["Our DFT code, r²SCAN single point (18 atoms, 98 k-points): 10 s on 4 vCPUs (AMD EPYC).", "Our DFT code, HSE06 single point (18 atoms, 128 k-points): 36 s on 16 vCPUs (AMD EPYC).", "Our DFT code, r²SCAN single point with band energies (18 atoms, 162 k-points, bands at 4 k-points): 32 s on 4 vCPUs (Intel Xeon).", "Our DFT code, r²SCAN DFPT Γ-point phonons, permittivity and Born charges with their ground state (18 atoms, 128 k-points, further k-points of its own for the field's response): 39 s on 16 vCPUs (AMD EPYC).", "pydefect, finite-size charge corrections, 11 runs: 2 to 4 s each on 4 vCPUs (AMD EPYC), summing to 31 s.", "Its runs, timed or not, include those on the perfect crystal, and any on an element, but not those behind its hull of competing phases."]}}